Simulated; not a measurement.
{"formula": "ZnCO3", "space_group": "R-3c", "property": "relaxed structure and ground state", "method": {"name": "r²SCAN+D4", "program": "dft", "in_general": "The crystal is relaxed with density functional theory in a plane-wave PAW code, using r²SCAN+D4, with spin. That is r²SCAN, a meta-GGA functional, with the D4 correction for dispersion forces. DFT starts from a learned potential's guess (PET-MAD or PET-OMat) where that lies near the starting structure, and from the starting structure too where the guess goes far. A few collinear magnetic orders are tried wherever a moment survives, and the relaxation keeps the starting symmetry unless such an order lowers it. All this is at 0 K, for perfectly ordered crystals, without zero-point energy, spin–orbit coupling or a Hubbard U. D4 adds an attraction between pairs of atoms, whose strength goes by their elements, their numbers of neighbours and their estimated charges, and a term for triples. For many elements the pairs' strength can change abruptly with the number of neighbours, which put steps of up to 40 meV per atom in the energies of their measured crystals as we scaled the cells. Such steps turned up with Be, Na, Mg, K, Ca, Cr, Mn, Fe, Co, Ni, Rb, Sr, Tc, Ru, Pd, In, Sn, Cs, Ba, Eu, Re, Os, Tl and Pb, though seldom with some of them. Smaller ones, of up to about 7 meV per atom, also turned up with some of the other elements, most often Mo and W."}, "structure": {"cell": {"a": 4.641, "c": 14.885}, "sites": [["Zn", "6b", 0, 0, 0], ["C", "6a", 0, 0, 0.25], ["O", "18e", 0.2767, 0, 0.25]], "relaxed_in": "r²SCAN+D4", "starting_structure": "a measured one from the Crystallography Open Database", "before_relaxation": {"space_group": "R-3c", "cell": {"a": 4.653, "c": 15.025}, "sites": [["Zn", "6b", 0, 0, 0], ["C", "6a", 0, 0, 0.25], ["O", "18e", 0.2764, 0, 0.25]]}}, "values": {"volume_Å3_per_atom": 9.25, "density_g_per_cm3": 4.5, "formation_energy_eV_per_atom": -1.608, "band_gap_eV": 4.43, "least_direct_gap_eV": 5.35, "magnetic_order": "none"}, "measured": ["Measured at an unlisted temperature: a = 4.653 Å and c = 15.025 Å (American Mineralogist 46, 1283, 1961; COD 9000099). The relaxed volume is 1.4% smaller. In the measured cell, the relaxed fractional coordinates put every atom within 0.01 Å of its measured place."], "notes_on_the_results": {"notes": ["Relaxed ZnCO₃: space group R-3c, 10 atoms in the primitive cell, 9.25 Å³ per atom, 4.50 g/cm³", "Neighbours: Zn has 6 O at 2.10 Å [ZnO₆ octahedron]. C has 3 O at 1.28 Å. O has 1 C at 1.28 Å and 2 Zn at 2.10 Å. The shortest Zn–Zn distance is 3.65 Å.", "Formation energy: −1.608 eV per atom, from hcp Zn (space group P6_3/mmc), graphite (space group P6_3/mmc) and O₂ molecules.", "Magnetism: no moments survive from a start with parallel spins.", "Band gap (r²SCAN+D4): 4.43 eV, indirect, from the zone-boundary point k = (0, 0.5, 1) to a point near k = (0, 0, 1). The least direct gap is 5.35 eV, at a point near k = (0, 0, 0.64). Here k is in the reciprocal axes of the conventional cell."]}, "run_times": {"this_calculation": ["r²SCAN+D4 single point, 2 runs (10 atoms): 4 s (448 k-points) and 7 s (100 k-points, spin-polarised) on 4 vCPUs (AMD EPYC).", "r²SCAN+D4 relaxation (10 atoms, 100 k-points, 6 steps): 11 s on 4 vCPUs (AMD EPYC).", "r²SCAN+D4 single point with band energies, 3 runs (10 atoms, 100 k-points): from 3 s (bands at 40 k-points) to 4 s (bands at 91 k-points) on 4 vCPUs (AMD EPYC), summing to 10 s.", "Together these used 2.1 vCPU-minutes."]}}